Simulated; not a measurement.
{"formula": "Ir2S3", "space_group": "R-3c", "property": "orbital make-up of the electronic states", "method": {"name": "r²SCAN, with Löwdin's projections of the states", "program": "our DFT code", "known_error": "In our tests on 61 crystals, our DFT code and VASP agreed within 0.05 eV on a centre and 1 point on a share nine times in ten, but another choice of orbitals often changes a share by 10 to 60% of itself, and typically moves a centre by 0.1 eV, or by 0.3 for an early metal's d and 0.7 for a metal's p."}, "notes": ["Our DFT code projects the states on free atoms' orbitals, made orthogonal by Löwdin's method, and our own script averages over energy, so counts and shares are approximate.", "A shell's centre is the mean energy of the middle 80% of its filled states, over all its element's atoms, and its marks are the means around their 10% and 90% points. Its count includes its share of the bonds, so a formally empty shell has one too.", "Energies are from the valence-band top, and states are counted down to −12 eV, or −17 for S 3p. A shell may have gaps between its marks, so its centre is a mean and needn't be a level. Weight in a distant band can pull a mark far out, and the centre too.", "The shares of the highest filled and the lowest empty state are means over any states that are degenerate with them. Those within 0.3 eV can differ, since a flatter band nearby can outweigh that state.", "The rest of the states lies in shells that aren't named, such as most elements' outer s, or in no orbital, as between the atoms. Most metals' empty p shells aren't projected on, so their neighbours' counts and shares take in part of that weight.", "These states are calculated without spin–orbit coupling, which would split Ir 5d.", "The remaining notes are on the crystal's structure and ground state.", "The gap in r²SCAN is typically 20 to 30% too narrow, by our tests."], "structure": {"cell": {"a": 5.999, "c": 15.771}, "sites": [["Ir", "12c", 0, 0, 0.1483], ["S", "18e", 0.2969, 0, 0.25]], "relaxed_in": "r²SCAN", "starting_structure": "a calculated one from the Materials Project"}, "values": {"filled_shells": {"Ir 5d": {"electrons_per_atom": 7.6, "centre_eV": -2.94, "lower_mark_eV": -6.3, "upper_mark_eV": -0.8}, "S 3p": {"electrons_per_atom": 4.4, "centre_eV": -4.57, "lower_mark_eV": -7.2, "upper_mark_eV": -1.0}}, "shares_within_0.3_eV_of_the_valence_band_top_percent": {"Ir 5d": 50, "S 3p": 45, "the rest": 5}, "shares_within_0.3_eV_of_the_conduction_band_bottom_percent": {"Ir 5d": 57, "S 3p": 28, "the rest": 15}, "shares_of_the_highest_filled_state_percent": {"S 3p": 51, "Ir 5d": 45, "the rest": 4}, "shares_of_the_lowest_empty_state_percent": {"Ir 5d": 56, "S 3p": 30, "the rest": 14}}, "ground_state": {"method": "r²SCAN", "program": "our DFT code", "energy_above_hull_meV_per_atom": 0, "magnetic_order": "none"}, "run_times": {"this_property": ["Our DFT code, r²SCAN single point with density of states (10 atoms, 5×5×5 k-mesh, 11×11×11 k-mesh for the density of states): 10 s on 16 vCPUs (AMD EPYC)."]}}